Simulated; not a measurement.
{"conductor": "Al3Ir (space group P6_3/mmc)", "space_group": "P6_3/mmc (194)", "shape": "a free-standing (0001) film with both faces ending in Al that, as cut, lies 1.32 Å above the next layer, of Al and Ir", "atoms_in_the_bare_cut's_repeat": "Al15Ir5", "nominal_thickness_nm_at_r²SCAN's_lattice": 1.93, "series": ["The (0001) films of Al3Ir (space group P6_3/mmc) with both faces ending in Al that, as cut, lies 1.32 Å above the next layer, of Al and Ir", "Conductors' bare films of about 1.8 nm in thickness"], "about": "The ballistic conductance counts the channels that are open along the current, with the atoms at rest. It's the most that this perfect periodic structure could pass, with ideal contacts, and isn't a resistivity: a real line conducts far less once it's longer than a mean free path, and roughness can scatter its surface's states most.", "method": "Plane-wave PAW DFT in VASP, in r²SCAN, PBEsol and RPBE, at 450 eV, with the datasets Al and Ir, about 15 Å of vacuum and no dipole correction. The structure is r²SCAN's, and in PBEsol and RPBE it's scaled evenly to that method's own bulk volume, without being relaxed again. The self-consistent run, which gives the work function, has a Gaussian smearing of 0.06 eV, and k-points that span 60 Å or more. In its fixed potential we took the bands and their slopes at 580 k-points in r²SCAN, on a mesh that is 3 times as fine near the Fermi level. Our own script then continued each level linearly across its cell of that mesh, found the chemical potential at 300 K, and averaged the number of open channels over the electrons' energies. The bulk's values are calculated likewise, along the same direction. The nominal thickness is that of a layer that holds the conductor's atoms at the bulk's mean volume for an atom. The excess energy is at 0 K, over as much of the bulk crystal as its atoms make. 1 fΩ m² is 10⁻¹⁵ Ω m², and one quantum is 77.5 µS.", "structure_found_by": "It's a flat cut through the crystal. It keeps r²SCAN's bulk lattice along its plane, in the shortest repeat. PBEsol relaxed all its atoms, both as cut and from a shaken start with no symmetry. The shaken one ended no lower, to within 7 meV, so r²SCAN then relaxed the other. Longer repeats and other packings weren't searched, so it needn't be the lowest form, and a real film might reconstruct or break up. r²SCAN's relaxation has 0.1 eV of smearing, and k-points that span 40 Å or more. With those it also tried a start with parallel moments and one with mixed signs. The cell is 0.166 eV lower with moments, so it was relaxed again with them, and the other methods start from those. Each method's final run also started from larger moments, whose state is taken, with no further relaxation, if it's over 3 meV lower. Another magnetic order may be lower still.", "tests": "Our sums gave free electrons' exact conductance within 1% in one, two and three dimensions, but they can miscount at a node or a small gap, usually upwards, unless the mesh there is very fine. Several metals' bulk conductances are within about 1% of those that a second code, our DFT code, gave by another method, and CoSi's and CuAl2's within 3%. A finer mesh moved most tested bulks' by at most about 1%. In seven films, of Cu, Ru, Mo, NiAl, MoP, CoSi and NbAs, a cutoff of 600 eV, 5 Å more vacuum, denser k-points or a finer mesh for the bands moved r²SCAN's conductance by at most 1.1%, its excess energy by 0.4% and its work function by 0.03 eV (0.7%). ", "lab_check": "The conductance hasn't been checked against measurements. The work functions missed our check, on 24 clean faces of ten elements, in films of 1.5 nm or more, against Derry, Kern and Worth's recommended values (as arXiv:1902.07811 quotes them). On average r²SCAN's were 0.28 eV (5.9%) off, PBEsol's 0.20 eV (4.2%) and RPBE's 0.41 eV (8.7%), mostly too low, where our mark was 5%. Their changes between faces were 38 to 43% off, against a mark of 35%, though about 89% had the right sign.", "doubts": ["Some of these results are doubtful; see the notes after them."], "results": {"r²SCAN": {"ballistic_conductance_along": {"[11-20]": {"in_quanta_of_2e2_over_h_per_nm_of_width": 7.68, "per_area_of_the_cross_section_per_fOhm_m2": 0.308, "the_bulk's_per_fOhm_m2": 0.235, "over_the_bulk's": 1.31, "quanta_with_the_chemical_potential_shifted_by_eV": {"-0.2": 8.35, "-0.1": 7.63, "+0.1": 8.02, "+0.2": 8.05}, "percent_in_the_up_spin": 63, "conductivity_over_the_bulk's_if_all_states_had_one_lifetime": 1.54}, "[1-100]": {"in_quanta_of_2e2_over_h_per_nm_of_width": 7.7, "per_area_of_the_cross_section_per_fOhm_m2": 0.308, "the_bulk's_per_fOhm_m2": 0.234, "over_the_bulk's": 1.32, "quanta_with_the_chemical_potential_shifted_by_eV": {"-0.2": 8.34, "-0.1": 7.63, "+0.1": 8.04, "+0.2": 8.09}, "percent_in_the_up_spin": 64, "conductivity_over_the_bulk's_if_all_states_had_one_lifetime": 1.54}}, "density_of_states_at_the_chemical_potential_per_eV_and_atom_of_the_conductor": 0.212, "the_bulk's_density_of_states": 0.224, "work_function_eV": 3.87, "excess_energy_eV_per_atom": 0.144, "excess_energy_per_nominal_surface_J_m2": 1.46, "moments_in_the_atoms'_spheres_muB": {"least": 0.0, "most": 0.12, "sum": 0.52}}, "PBEsol": {"lengths_scaled_by": 0.9998, "ballistic_conductance_along": {"[11-20]": {"in_quanta_of_2e2_over_h_per_nm_of_width": 8.81, "per_area_of_the_cross_section_per_fOhm_m2": 0.353, "the_bulk's_per_fOhm_m2": 0.268, "over_the_bulk's": 1.32, "quanta_with_the_chemical_potential_shifted_by_eV": {"-0.2": 9.09, "-0.1": 8.64, "+0.1": 8.87, "+0.2": 9.13}, "percent_in_the_up_spin": 61, "conductivity_over_the_bulk's_if_all_states_had_one_lifetime": 1.37}, "[1-100]": {"in_quanta_of_2e2_over_h_per_nm_of_width": 8.83, "per_area_of_the_cross_section_per_fOhm_m2": 0.354, "the_bulk's_per_fOhm_m2": 0.264, "over_the_bulk's": 1.34, "quanta_with_the_chemical_potential_shifted_by_eV": {"-0.2": 9.05, "-0.1": 8.63, "+0.1": 8.85, "+0.2": 9.05}, "percent_in_the_up_spin": 62, "conductivity_over_the_bulk's_if_all_states_had_one_lifetime": 1.37}}, "density_of_states_at_the_chemical_potential_per_eV_and_atom_of_the_conductor": 0.291, "the_bulk's_density_of_states": 0.249, "work_function_eV": 3.76, "excess_energy_eV_per_atom": 0.156, "excess_energy_per_nominal_surface_J_m2": 1.59, "moments_in_the_atoms'_spheres_muB": {"least": 0.0, "most": 0.11, "sum": 0.44}}, "RPBE": {"lengths_scaled_by": 1.0118, "ballistic_conductance_along": {"[11-20]": {"in_quanta_of_2e2_over_h_per_nm_of_width": 8.56, "per_area_of_the_cross_section_per_fOhm_m2": 0.339, "the_bulk's_per_fOhm_m2": 0.259, "over_the_bulk's": 1.31, "quanta_with_the_chemical_potential_shifted_by_eV": {"-0.2": 8.97, "-0.1": 8.43, "+0.1": 8.62, "+0.2": 8.37}, "percent_in_the_up_spin": 61, "conductivity_over_the_bulk's_if_all_states_had_one_lifetime": 1.39}, "[1-100]": {"in_quanta_of_2e2_over_h_per_nm_of_width": 8.58, "per_area_of_the_cross_section_per_fOhm_m2": 0.339, "the_bulk's_per_fOhm_m2": 0.255, "over_the_bulk's": 1.33, "quanta_with_the_chemical_potential_shifted_by_eV": {"-0.2": 8.92, "-0.1": 8.41, "+0.1": 8.63, "+0.2": 8.32}, "percent_in_the_up_spin": 62, "conductivity_over_the_bulk's_if_all_states_had_one_lifetime": 1.39}}, "density_of_states_at_the_chemical_potential_per_eV_and_atom_of_the_conductor": 0.287, "the_bulk's_density_of_states": 0.251, "work_function_eV": 3.74, "excess_energy_eV_per_atom": 0.128, "excess_energy_per_nominal_surface_J_m2": 1.27, "moments_in_the_atoms'_spheres_muB": {"least": 0.0, "most": 0.13, "sum": 0.5}}, "PBEsol+SOC": {"no_result": "It's magnetic in PBEsol, and we added spin–orbit coupling only where there are no moments."}}, "agreement_on_the_conductance_per_area": {"[11-20]": {"range_across_methods_as_percent_of_their_mean": 14, "it_is": "above the bulk's in every method"}, "[1-100]": {"range_across_methods_as_percent_of_their_mean": 14, "it_is": "above the bulk's in every method"}}, "inside_the_film": {"about": "In r²SCAN. The shares of the conductance along [11-20] weigh each state by its projections on the atoms' spheres, which favour d orbitals.", "layers": 15, "spacings_of_the_top_layers_in_the_bulk_and_here_A": [[1.316, 1.196], [1.316, 1.376], [1.237, 1.22]], "percent_of_the_conductance_by_layer_from_the_top": [["Al", 5.1], ["AlIr", 22.2], ["Al", 1.9], ["Al", 1.1], ["AlIr", 12.0], ["Al", 0.9], ["Al", 0.8], ["AlIr", 12.0], ["Al", 0.8], ["Al", 0.9], ["AlIr", 12.0], ["Al", 1.1], ["Al", 1.9], ["AlIr", 22.2], ["Al", 5.1]]}, "structure_in_r²SCAN": {"repeat_A": [[4.2693, 0.0, 0.0], [2.1347, 3.6973, 0.0]], "currents'_directions": {"[11-20]": [1.0, 0.0, 0.0], "[1-100]": [0.0, -1.0, 0.0]}, "atoms_A": [["Al", 2.135, -1.232, 7.548], ["Ir", 6.404, 1.232, 8.866], ["Al", 4.269, 0.0, 8.622], ["Al", 2.135, -1.232, 10.12], ["Al", 6.404, 1.232, 11.34], ["Ir", 2.135, -1.232, 12.7], ["Al", 4.269, 0.0, 12.656], ["Al", 6.404, 1.232, 13.981], ["Al", 2.135, -1.232, 15.237], ["Ir", 6.404, 1.232, 16.55], ["Al", 4.269, 0.0, 16.55], ["Al", 2.135, -1.232, 17.863], ["Al", 6.404, 1.232, 19.119], ["Ir", 2.135, -1.232, 20.4], ["Al", 4.269, 0.0, 20.444], ["Al", 6.404, 1.232, 21.76], ["Al", 2.135, -1.232, 22.98], ["Ir", 6.404, 1.232, 24.234], ["Al", 4.269, 0.0, 24.478], ["Al", 2.135, -1.232, 25.552]], "their_moments_muB": [0.12, 0.12, 0.0, 0.01, 0.0, 0.01, 0.0, 0.0, 0.0, 0.0, 0.0, 0.0, 0.0, 0.01, 0.0, 0.0, 0.01, 0.12, 0.0, 0.12]}, "notes_on_the_results": {"doubts": ["It has moments in r²SCAN, unlike the bulk in these runs. r²SCAN tends to overestimate a metal's moments, so they may be too large or spurious."]}, "run_times": ["r²SCAN relaxation of a bulk crystal, in VASP, 2 runs (8 atoms): 83 to 162 s each on 16 vCPUs (AMD EPYC, Intel Xeon).", "r²SCAN bands of a bulk crystal, in VASP (8 atoms): 291 s on 32 vCPUs (AMD EPYC).", "PBEsol relaxation of a bulk crystal, in VASP, 2 runs (8 atoms): 23 to 60 s each on 16 vCPUs (AMD EPYC, Intel Xeon).", "PBEsol bands of a bulk crystal, in VASP (8 atoms): 120 s on 32 vCPUs (Intel Xeon).", "RPBE relaxation of a bulk crystal, in VASP, 2 runs (8 atoms): 17 to 88 s each on 16 vCPUs (AMD EPYC).", "RPBE bands of a bulk crystal, in VASP (8 atoms): 118 s on 32 vCPUs (AMD EPYC).", "PBEsol bands with spin–orbit coupling of a bulk crystal, in VASP (8 atoms): 582 s on 32 vCPUs (Intel Xeon).", "PBEsol relaxation of a film, in VASP, 2 runs (20 atoms): 180 to 839 s each on 16 vCPUs (AMD EPYC).", "r²SCAN relaxation of a film, in VASP, 2 runs (20 atoms): 927 to 2,181 s each on 16 vCPUs (AMD EPYC, Intel Xeon).", "r²SCAN single point of a film, in VASP, 3 runs (20 atoms): 480 to 1,724 s each on 16 vCPUs (AMD EPYC).", "r²SCAN bands of a film, in VASP (20 atoms): 10,451 s on 16 vCPUs (AMD EPYC).", "r²SCAN single point of a bulk crystal, in VASP (8 atoms): 110 s on 16 vCPUs (Intel Xeon).", "PBEsol bands of a film, in VASP (20 atoms): 3,077 s on 16 vCPUs (AMD EPYC).", "PBEsol single point of a film, in VASP (20 atoms): 666 s on 16 vCPUs (Intel Xeon).", "PBEsol single point of a bulk crystal, in VASP (8 atoms): 40 s on 16 vCPUs (Intel Xeon).", "RPBE bands of a film, in VASP (20 atoms): 3,927 s on 16 vCPUs (AMD EPYC).", "RPBE single point of a film, in VASP (20 atoms): 323 s on 16 vCPUs (Intel Xeon).", "RPBE single point of a bulk crystal, in VASP (8 atoms): 42 s on 16 vCPUs (AMD EPYC)."]}